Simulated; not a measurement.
{"formula": "Hf2ZrRhAu2Al3", "space_group": "Amm2", "property": "relaxed structure and formation energy", "method": {"name": "r²SCAN", "program": "our DFT code", "known_error": "On alloys and other crystals with few anions or none in our tests, it missed measured formation enthalpies by 0.05 eV per atom and volumes by 1.5% on average. Its competing phases and elements may have used any of our builds. Put on one zero, their energies agreed within 0.13 meV per atom in nine of ten, but about one magnetic run in fifty ended in another state."}, "notes": ["A learned potential took the relaxation's first steps, and DFT finished it. No distortion of lower symmetry was looked for, except any that an order of spins or orbitals brings, so the crystal may be unstable against one.", "The values with spin–orbit coupling rest on a further run, with no atom moved. All the others leave it out. In our tests on six compounds, our DFT code and VASP differed by 0.01 eV per atom on average in the coupling's effect on the formation energy.", "The hull is built from a list of measured and predicted phases of these elements, in the same method. Most of those were relaxed by a learned potential and then loosely by DFT, which in a few left the potential's cell as it was.", "In our tests the cohesive energies of 22 transition metals missed by 0.4 eV per atom on average, and a compound carries its elements' errors in proportion.", "The states at the Fermi level are averaged over about 0.1 eV.", "A label such as Al1 counts that element's sites, in the structure's order.", "Our list of phases has no other structure of this formula, so none was compared."], "values": {"formation_energy_eV_per_atom": -0.794, "energy_above_hull_meV_per_atom": 0, "cohesive_energy_eV_per_atom": 5.4, "band_gap_eV": 0.0, "states_at_fermi_level_per_eV_per_atom": 0.41, "unenhanced_sommerfeld_coefficient_mJ_per_K2_per_mol_of_atoms": 0.97, "density_g_per_cm3": 10.63, "volume_Å3_per_atom": 17.81, "magnetic_order": "none", "formation_energy_with_spin_orbit_eV_per_atom": -0.828, "band_gap_with_spin_orbit_eV": 0.0, "states_at_fermi_level_with_spin_orbit_per_eV_per_atom": 0.43, "dimensions_of_bonding": 3, "is_polar": true, "nearest_neighbours_Å": {"Rh–Al": 2.59, "Au–Al": 2.6, "Hf–Rh": 2.74, "Zr–Rh": 2.79}, "neighbours": {"Hf": "1 Rh at 2.74 Å, 4 Au at 2.88 Å, 6 Al (2 at 3.13, 2 at 3.15 and 2 at 3.16 Å), 2 Zr at 3.50 and 3.53 Å and 2 Hf at 3.51 Å", "Zr": "1 Rh at 2.79 Å, 4 Au at 2.91 Å, 6 Al (2 at 3.10 and 4 at 3.16 Å) and 4 Hf (2 at 3.50 and 2 at 3.53 Å)", "Rh": "6 Al (2 at 2.59 and 4 at 2.62 Å), 2 Hf at 2.74 Å and 1 Zr at 2.79 Å", "Au": "3 Al (1 at 2.60, 1 at 2.61 and 1 at 2.62 Å), 4 Hf at 2.88 Å and 2 Zr at 2.91 Å", "Al1": "2 Rh at 2.59 Å, 2 Au at 2.62 Å, 2 Al at 2.79 Å, 2 Zr at 3.10 Å and 4 Hf at 3.16 Å", "Al2": "2 Au at 2.60 and 2.61 Å, 2 Rh at 2.62 Å, 2 Al at 2.78 and 2.79 Å, 4 Hf (2 at 3.13 and 2 at 3.15 Å) and 2 Zr at 3.16 Å"}, "shortest_distances_of_other_pairs_Å": {"Au–Au": 3.85}, "lowest_mixture_of_other_formulas": [{"formula": "Hf3RhAu2Al3", "space_group": "P-62m", "share_of_atoms": 0.667, "formation_energy_eV_per_atom": -0.776, "structure_is_from": "OQMD"}, {"formula": "Zr3RhAu2Al3", "space_group": "P-62m", "share_of_atoms": 0.333, "formation_energy_eV_per_atom": -0.827, "structure_is_from": "Alexandria"}], "energy_above_that_mixture_meV_per_atom": -1}, "structure": {"cell": {"a": 4.11, "b": 11.663, "c": 6.689}, "sites": [["Hf", "4d", 0, 0.2047, 0], ["Zr", "2a", 0, 0, 0.3835], ["Rh", "2a", 0, 0, 0.8001], ["Au", "4e", 0.5, 0.1686, 0.2945], ["Al", "2b", 0.5, 0, 0.0362], ["Al", "4e", 0.5, 0.1192, 0.6749]], "relaxed_in": "r²SCAN", "before_relaxation": {"source": "a calculated one from the Open Quantum Materials Database", "space_group": "Amm2", "cell": {"a": 4.127, "b": 11.736, "c": 6.724}, "sites": [["Hf", "4d", 0, 0.2042, 0], ["Zr", "2a", 0, 0, 0.3849], ["Rh", "2a", 0, 0, 0.8027], ["Au", "4e", 0.5, 0.1694, 0.295], ["Al", "2b", 0.5, 0, 0.0381], ["Al", "4e", 0.5, 0.1189, 0.675]]}}, "notes_on_the_results": {"notes": ["The formation energy is relative to hcp Hf, ω-Zr (lower in r²SCAN than its usual form), fcc Rh, fcc Au and fcc Al.", "No lower state came from starting with parallel spins."]}, "run_times": {"relaxation_and_ground_state": ["The learned potential PET-MAD, first guess at the structure, which DFT may not use (9 atoms): 15 s on 4 vCPUs (AMD EPYC).", "Our DFT code, r²SCAN single point, 5 runs (9 atoms): from 14 s (224 k-points, light settings) to 29 s (540 k-points) on 4 vCPUs (AMD EPYC), summing to 1.9 min.", "Our DFT code, r²SCAN relaxation (9 atoms, 240 k-points, 5 steps): 13 s on 16 vCPUs (AMD EPYC).", "Our DFT code, r²SCAN single point with band energies (9 atoms, 288 k-points, bands at 237 k-points): 19 s on 16 vCPUs (AMD EPYC).", "Our DFT code, r²SCAN single point with density of states (9 atoms, 175 k-points, 1,400-point k-mesh for the density of states): 11 s on 16 vCPUs (AMD EPYC).", "Our DFT code, r²SCAN+SOC single point with density of states (9 atoms, 175 k-points, 1,400-point k-mesh for the density of states): 52 s on 16 vCPUs (AMD EPYC).", "Together these used 34 vCPU-minutes."]}}